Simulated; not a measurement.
{"formula": "La2RuSn4", "space_group": "Amm2", "property": "plasma frequency and Fermi velocity", "method": {"name": "r²SCAN", "program": "The DFT code and BoltzTraP2 26.3.1", "known_error": "In our tests on 28 metals, its plasma frequencies missed the measured ones by 13% in the median and were mostly too high, most of all in the magnets Fe and FeSn, at 1.7 and 2.6 times the measured."}, "notes": ["BoltzTraP2 interpolated the bands from 484 irreducible k-points. The sums over the Fermi surface are at 300 K, without spin–orbit coupling. The plasma frequency is Drude's, unscreened. All electrons are taken to have one mean free path λ, which isn't calculated. Correlations that make electrons heavier are left out."], "values": {"plasma_frequency_eV": 2.78, "rms_fermi_velocity_1e5_m_per_s": 3.24, "resistivity_times_mean_free_path_1e-16_ohm_m2": 23.1, "lowest_plasma_frequency_eV": 1.88, "highest_plasma_frequency_eV": 3.57, "resistivity_times_mean_free_path_along_best_axis_1e-16_ohm_m2": 13.8, "resistivity_times_mean_free_path_along_worst_axis_1e-16_ohm_m2": 50.6}, "structure": {"cell": {"a": 4.628, "b": 4.716, "c": 17.349}, "sites": [["La", "2a", 0, 0, 0], ["La", "2b", 0.5, 0, 0.2073], ["Ru", "2a", 0, 0, 0.7969], ["Sn", "2a", 0, 0, 0.3634], ["Sn", "2a", 0, 0, 0.6482], ["Sn", "2b", 0.5, 0, 0.535], ["Sn", "2b", 0.5, 0, 0.8642]], "relaxed_in": "r²SCAN", "starting_structure": "a calculated one from the Materials Project"}, "ground_state": {"method": "r²SCAN", "program": "dft", "energy_above_hull_meV_per_atom": 42, "magnetic_order": "none"}, "notes_on_the_results": {"notes": ["The plasma frequency is 3.57 eV along a, 2.61 along b and 1.88 along c, with a root mean square of 2.78. On their own k-mesh, these sums have 0.76 states per eV and atom at the Fermi level.", "The resistivity times λ is 13.8 × 10⁻¹⁶ Ω m² along a, 26.5 along b and 50.6 along c, with a harmonic mean of 23.1.", "The remaining notes are on the crystal's structure and ground state.", "The crystal lies 42 meV per atom above another structure of this formula, one built by analogy in space group Pnma."]}, "run_times": {"this_property": ["r²SCAN single point with band energies (7 atoms, 280 k-points, bands at 84 k-points): 36 s on 4 vCPUs (AMD EPYC).", "r²SCAN single point with band energies, 4 runs (7 atoms, 280 k-points): from 16 s (bands at 192 k-points) to 26 s (bands at 320 k-points) on 16 vCPUs (AMD EPYC), summing to 89 s.", "BoltzTraP2, band interpolation and Boltzmann transport, 3 runs (7 atoms, 4 bands): from 2 s (84 irreducible k-points) to 4 s (484 irreducible k-points) on 4 vCPUs (AMD EPYC), summing to 9 s.", "Together these used 27 vCPU-minutes."]}}